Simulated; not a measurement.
{"step": "Ti(N(CH3)2)2Cl2* → Ti(N(CH3)2)Cl2* + N(CH3)2*", "covered_by": "CH3CH(CH2)CH3*, 4 in the cell, or 2.9 a nm²", "abbreviations": {"CH3CH(CH2)CH3": "isobutyl, C4H9"}, "face": "Al₃Ti(110)", "about": "Part of a network of reactions for the thermal atomic layer deposition of Al3Ti on itself. The slab was cut from the crystal at rev-vdW-DF2's lattice (a = 3.833, c = 8.610 Å), and is 8.1 Å thick, with its lowest 57% of atoms held and Al outermost. In rev-vdW-DF2 it had the lowest surface energy of 23 endings of 9 low-index faces that aren't polar, each in its smallest cell, at chemical potentials midway between those of the film's equilibria with its two neighbouring solids. In rev-vdW-DF2's tests of this slab with Cl, CO and an adatom, a finer k-mesh than the energies' moved an energy of adsorption by up to 0.03 eV (1.9%), a wider cell (where the site was the same) by 0.007 eV (0.5%), and more held layers by 0.07 eV (4.5%), where the percentages are of those energies' mean size.", "method": "Plane-wave PAW DFT in our DFT code. rev-vdW-DF2 made the structures and vibrations, from starts that learned potentials proposed, and r²SCAN+rVV10, optB88-vdW and RPBE are single points on those structures. optB88-vdW is close kin to rev-vdW-DF2, so their agreement shows little. RPBE has no dispersion, so it binds large fragments too weakly, to the slab and to each other. A star marks what is adsorbed. Energies are electronic, with no zero-point energy unless they say so. PET-MAD ran with D3 dispersion. The slab is Al66Ti18, with its lowest 48 atoms held, in a cell of 1.40 nm² by 27.5 Å, with a dipole correction. Its k-mesh is 2×2 shifted for structures and 3×3 shifted for energies, which are extrapolated from a Gaussian smearing of 0.2 eV. Each energy had a search for lower electronic states. rev-vdW-DF2's also tested for a magnet, and the other methods have spin only where it found one. In a bond or a structure the slab's atoms are marked (s) and the layer's (l), and z is from the slab's highest atom under the layer alone. Atoms count as bonded within 1.22 times the sum of their covalent radii plus 0.1 Å, and hollows of different stacking aren't told apart. Wavenumbers are with the slab held still, so by the reduced mass the stretch of a bond to one of its atoms is too low, by up to about half where that atom is much the lighter. The layer is held still too, so the stretch of a heavy atom's bond to one of its light atoms can be several times too low. The layer's copies are spectators, and whatever the equation names is added to them. Every structure has that same count, which stay whole on the slab but are arranged anew, and its energy is taken against the layer alone, as its own search arranged it, which needn't be the lowest way. What is added can squeeze the spectators into the rest of a small cell, which can cost more than on a wide face at this coverage. Only a metal atom that is added, bare or in a complex, may bond to spectators, and not if one of its ligands is their like. Any other bond to one counts as another species, and so as another step. Whether such a layer would form, or last at a process's temperature, isn't tested here. Each reactant and product is at its lowest found, in a cell of its own with the whole layer. But Ti(N(CH3)2)2Cl2* was sought by landing the free molecule, so a lower form may lie behind a barrier. A path may pass through such a form, and the values still count from the given one.", "the_layer_alone_in_rev-vdW-DF2": {"copies_by_their_bonds": {"C to 1 Al": 4}}, "search": "The learned potential PET-MAD began 18 scans and 40 guesses with the bonds half made, tried tops in 96 further arrangements of the spectators, and refined the lowest. DFT tried 2 of its lowest paths, and a lower one may exist. Moves between sites, of the spectators too, are taken to be faster than the step.", "known_errors": ["Against 15 barriers of small molecules on Ru, Rh, Ir and NiAl, derived from measurements (three are those of functionals that match molecular beams, one of them RPBE), the mean absolute error was 0.41 eV (46% of the mean size) in rev-vdW-DF2, 0.50 (55%) in r²SCAN+rVV10, 0.35 (39%) in optB88-vdW and 0.16 (18%) in RPBE. On average rev-vdW-DF2 put the 7 from the gas 0.56 eV (77%) too low, the 5 splittings on the surface 0.29 eV (31%) too low and the 3 recombinations 0.28 eV (22%) too high. In rev-vdW-DF2, 29 differences between them of over 0.2 eV (0.87 on average) were 58% off, and 86% had the right sign. So rev-vdW-DF2 missed our pass mark (0.2 eV and 25%, with differences under 50% off and 85% right in sign). RPBE met it. Trends between faces are barely tested. No measured case had a halogen, a precursor or a large ligand, or was on Mo or a silicide.", "In all 26 whole reactions that were checked against tabulated enthalpies (of metal halides, carbonyls and RuO₄), all four methods put the way from the gaseous precursor to the film too far uphill, by a mean 1.6 to 1.9 eV a molecule (47% to 57% of the mean size). Their spread doesn't show this error, and how it's shared among the steps is unknown.", "That check is of clean faces. Among spectators only two values were checked, water's binding among O on Ru and CO's barrier to burning among O on Rh (with 0.44 of a layer, against the measured 0.5), and the mean absolute error was 0.18 eV (20% of the mean size) in rev-vdW-DF2, 0.33 (37%) in r²SCAN+rVV10, 0.18 (21%) in optB88-vdW and 0.27 (30%) in RPBE. These are too few for a pass.", "A lower arrangement may exist. A fragment that is no step's reactant has seldom had such a start.", "Of 161 random states and tops on covered faces, a search twice as long from another seed found one lower by over 0.1 eV for 29 (18%), by 1.12 eV at most, and only a higher one for 25. It found one for 1 of the 2 that had none.", "In 14 random cases with no spin in the narrower cells, VASP's r²SCAN+rVV10 gave the saddles' heights over their two ends within 0.008 eV of this program's on average (1.0% of their mean size), and 0.04 eV at worst."], "outcome": "The top is a saddle that was converged on DFT's forces, with a negative curvature along its mode. DFT relaxations from its two sides gave the structures before and after it. Those could stop at 0.05 eV/Å, so either may be a shelf and no true minimum.", "top_above_the_reactants_eV": {"covered": {"rev-vdW-DF2": 0.74, "r²SCAN+rVV10": 0.77, "optB88-vdW": 0.73, "RPBE": 0.64, "range": "0.13 eV, 18% of their mean size (0.04 eV without RPBE)"}, "clean": {"rev-vdW-DF2": 0.66, "r²SCAN+rVV10": 0.7, "optB88-vdW": 0.66, "RPBE": 0.53}}, "top_above_the_free_molecule_eV": {"covered": {"rev-vdW-DF2": -0.35, "r²SCAN+rVV10": -0.57, "optB88-vdW": -0.54, "RPBE": 3.02, "range": "3.59 eV, 321% of their mean size (0.22 eV without RPBE)", "signs": "differ, but only by RPBE's"}, "clean": {"rev-vdW-DF2": -1.52, "r²SCAN+rVV10": -1.6, "optB88-vdW": -1.58, "RPBE": 0.36}}, "rise_of_the_top_from_the_clean_face_eV": {"rev-vdW-DF2": 1.17, "r²SCAN+rVV10": 1.03, "optB88-vdW": 1.04, "RPBE": 2.66, "range": "1.63 eV, 111% of their mean size (0.14 eV without RPBE)", "signs": "agree"}, "entrance": {"about": "A rough estimate of what it costs to get through the layer. PET-MAD pressed the molecule through the layer onto the slab and lifted it off in several ways, and DFT relaxed only the highest point of the lowest one or two, with the height of its centre held and springs that keep its bonds from stretching far, which can raise it. A point whose layer then moved by over 0.8 Å is passed over, so the easiest way in may be lower. It lay 2.4 Å from the slab. That is no saddle, it includes any rearranging of the layer, and the factor has no entropy. In rev-vdW-DF2 it takes 0.9 eV/Å to hold it there, so it's on a steep slope, and the top lies elsewhere. The layer moved by up to 0.6 Å in that relaxation, so a point further in may lie higher.", "above_the_free_molecule_eV": {"r²SCAN+rVV10": 0.14, "optB88-vdW": 0.01, "RPBE": 3.11, "signs": "too near zero to tell"}, "°C": [200, 300, 400], "log10_Boltzmann_factor": {"rev-vdW-DF2": [-2.9, -2.4, -2.0], "r²SCAN+rVV10": [-1.5, -1.2, -1.1], "optB88-vdW": [-0.2, -0.1, -0.1], "RPBE": [-33.1, -27.3, -23.3], "range": [32.9, 27.2, 23.2], "range_without_RPBE": [2.7, 2.3, 1.9]}}, "rates": {"about": "By transition-state theory, at kT/h over the highest in free energy of the top and the two sides, with no tunnelling, diffusion or count of equivalent paths. Where two fragments meet, a constant is per site, and is to be multiplied by both coverages. The adsorbate's atoms vibrate harmonically on a rigid slab, with imaginary modes and those under 50 cm⁻¹ raised to that, which understates the entropy of what is loosely bound. They leave out the layer's own vibrations and the entropy of its arrangements. The products apart have no energy here, so no rise to them is counted.", "°C": [200, 300, 400], "forward": {"rev-vdW-DF2_zero_point_change_to_the_top_eV": -0.05, "rev-vdW-DF2_prefactor_over_the_top_at_300_°C_per_s": "2.7e+13", "log10_rate_constant_per_s": {"rev-vdW-DF2": [6.0, 7.3, 8.3], "r²SCAN+rVV10": [5.7, 7.1, 8.1], "optB88-vdW": [6.1, 7.5, 8.4], "RPBE": [7.1, 8.3, 9.1], "range": [1.4, 1.2, 1.0], "range_without_RPBE": [0.4, 0.4, 0.3]}}, "from_the_gas": {"about": "Of an ideal gas that is trapped at every collision, and then either leaves or takes this step, on 15 sites a nm². It assumes a free way to where the path begins, which may be a ready hole in the layer, so the real chance may be orders of magnitude lower, as by the entrance's factor.", "collisions_per_site_and_s_at_10_Pa": [5600.0, 5100.0, 4700.0], "log10_chance_per_collision_if_the_way_in_is_free": {"rev-vdW-DF2": [-6.5, -6.9, -7.1], "r²SCAN+rVV10": [-4.1, -4.9, -5.5], "optB88-vdW": [-4.4, -5.2, -5.7], "RPBE": [-42.4, -36.5, -32.4], "range": [38.3, 31.6, 26.9], "range_without_RPBE": [2.4, 2.0, 1.6]}}}, "in_rev-vdW-DF2": {"apart": {"Ti(N(CH3)2)2Cl2*": "Ti to 4 Al and 1 Ti; N to 1 Al (×2); Cl to 1 Al (×2)"}, "along_the_path": {"before": {"eV_against_the_top_on_the_structures_mesh": -0.75, "parting_Ti1–N6_Å": 2.25, "bonded": "Ti to 4 Al and 1 Ti; N to 1 Al (×2); Cl to 1 Al (×2)"}, "top": {"eV_against_the_top_on_the_structures_mesh": 0.0, "parting_Ti1–N6_Å": 3.27, "bonded": "Ti to 4 Al and 1 Ti; N to 1 Al (×2); Cl to 1 Al (×2)"}, "after": {"eV_against_the_top_on_the_structures_mesh": -0.56, "parting_Ti1–N6_Å": 3.98, "bonded": "Ti to 4 Al and 1 Ti; N to 2 Al; N to 1 Al; Cl to 1 Al"}}, "at_the_top": {"bonds_to_the_slab_Å": {"Ti1–Ti(s)": [2.7], "Ti1–Al(s)": [2.78, 2.94, 3.0, 3.01], "N6–Al(s)": [1.88], "N15–Al(s)": [1.98], "Cl20–Al(s)": [2.53], "Cl21–Al(s)": [2.55]}, "own_bonds_Å": {"C2–N6": 1.45, "N6–C7": 1.46, "Ti1–N15": 2.09, "C11–N15": 1.47, "N15–C16": 1.48, "Ti1–Cl20": 2.33, "Ti1–Cl21": 2.27}, "bader_charge_e": "not given, as its basins were doubtful", "work_function_eV": {"the_layer_alone": 4.42, "with_it": 4.06}, "wavenumbers_cm-1": "120i 80 96 100 108 110 133 135 169 182 187 198 204 213 236 263 272 279 300 305 329 338 363 405 412 502 523 909 941 1032 1044 1068 1085 1102 1116 1119 1133 1209 1225 1383 1386 1408 1408 1410 1414 1425 1429 1431 1434 1447 1462 2868 2890 2898 2907 2953 2953 2969 2976 3006 3010 3014 3027", "to_the_nearest_spectators_Å": ["H13–H(l) 1.82", "H8–H(l) 2.03", "Cl20–H(l) 2.46"], "structure_Å": "Ti1 0.00 0.00 1.13; C2 3.14 1.57 2.28; H3 3.94 2.23 2.66; H4 3.60 0.73 1.74; H5 2.61 1.17 3.17; N6 2.26 2.35 1.43; C7 1.88 3.56 2.15; H8 2.78 4.16 2.36; H9 1.18 4.18 1.57; H10 1.40 3.31 3.11; C11 -2.43 -0.97 2.30; H12 -2.20 -0.59 3.31; H13 -3.23 -1.72 2.41; H14 -2.82 -0.14 1.70; N15 -1.25 -1.58 1.69; C16 -0.86 -2.74 2.51; H17 -0.04 -3.29 2.05; H18 -0.55 -2.43 3.52; H19 -1.72 -3.43 2.61; Cl20 -0.89 1.88 2.18; Cl21 1.71 -1.18 2.05; Ti(s) 0.11 0.13 -1.56; Al(s) -1.30 -2.04 -0.24; Al(s) 1.49 2.18 -0.29; Al(s) 1.51 -2.04 -0.34; Al(s) -1.26 2.34 -0.27; H(l) -4.98 -1.71 1.87; H(l) 4.43 5.19 2.95; H(l) -2.98 2.28 3.42"}}, "notes": ["In RPBE the reactant lies above the free molecule at this structure, so barriers and rates from that state mean little there."], "run_times": ["a search for a fragment's layers with the learned potential PET-MAD (214 atoms): 10,254 s on 16 vCPUs (AMD EPYC).", "anneals by molecular dynamics, and relaxations with a learned potential, and not DFT (136 atoms): 94 s on one shared H100.", "relaxations with a learned potential, and not DFT (136 atoms): 2 s on one shared H100.", "rev-vdW-DF2 relaxation of a slab in our DFT code, 5 runs (136 atoms): 94 to 236 s each on 16 vCPUs (AMD EPYC).", "rev-vdW-DF2 single point on a slab in our DFT code, with a search for lower electronic states, 3 runs (136 to 157 atoms): 35 to 470 s each on 16 vCPUs (AMD EPYC, Intel Xeon).", "a search for a fragment's poses with the learned potential PET-MAD (105 atoms): 1,803 s on 16 vCPUs (Intel Xeon).", "a search for a step's saddles with the learned potential PET-MAD, 2 runs (105 to 157 atoms): 1,832 to 4,659 s each on 16 vCPUs (Intel Xeon).", "a search for a fragment's poses among spectators with the learned potential PET-MAD (157 atoms): 2,258 s on 16 vCPUs (Intel Xeon).", "rev-vdW-DF2 search for a saddle and its ends in our DFT code, with the learned potential PET-MAD choosing the steps (157 atoms): 2,204 s on 16 vCPUs (Intel Xeon).", "r²SCAN+rVV10 single point on a slab in our DFT code, with a search for lower electronic states, 2 runs (136 to 157 atoms): 108 to 523 s each on 16 vCPUs (AMD EPYC, Intel Xeon).", "optB88-vdW single point on a slab in our DFT code, with a search for lower electronic states, 2 runs (136 to 157 atoms): 45 to 203 s each on 16 vCPUs (AMD EPYC, Intel Xeon).", "RPBE single point on a slab in our DFT code, with a search for lower electronic states, 2 runs (136 to 157 atoms): 49 to 69 s each on 16 vCPUs (AMD EPYC, Intel Xeon).", "rev-vdW-DF2 force constants of an adsorbate by finite differences in our DFT code, 4 runs (157 atoms): 598 to 1,734 s each on 16 vCPUs (AMD EPYC, Intel Xeon)."]}